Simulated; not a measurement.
{"formula": "YAgZrS4", "space_group": "Imma", "property": "effective masses", "method": {"name": "r²SCAN without spin–orbit coupling or phonons, as the bare bands' conductivity masses, averaged over each edge's carriers at 300 K", "program": "The DFT code and BoltzTraP2 26.3.1", "known_error": "In our tests against HSE06 with spin–orbit coupling, r²SCAN's mean masses were 8% off for the electrons of 12 semiconductors and 13% off for the holes of nine, which were mostly too light."}, "notes": ["A carrier's mass is the harmonic mean over directions.", "The distance to the next band is the least at one k-point, among the states within 0.1 eV of the edge.", "The remaining notes are on the crystal's structure and ground state.", "r²SCAN puts Cu's and Ag's filled d levels too high, so such a compound's gap is typically 0.6 to 1.1 eV too narrow, and can close."], "structure": {"cell": {"a": 7.612, "b": 7.895, "c": 11.025}, "sites": [["Ag", "4e", 0, 0.25, 0.6283], ["Y", "4a", 0, 0, 0], ["Zr", "4c", 0.25, 0.25, 0.25], ["S", "8h", 0, 0.0256, 0.2485], ["S", "8i", 0.243, 0.25, 0.0181]], "relaxed_in": "r²SCAN", "starting_structure": "a calculated one from the Alexandria database"}, "values": {"electron_mass_mₑ": 0.44, "electron_masses_by_direction_mₑ": {"along b": 0.35, "along a": 0.38, "along c": 0.78}, "electron_density_of_states_mass_mₑ": 0.43, "effective_density_of_conduction_states_at_300_K_per_cm3": 7.1e+18, "conduction_bottom_at": "Γ", "distance_to_the_next_conduction_band_eV": 0.26, "hole_mass_mₑ": 0.57, "hole_masses_by_direction_mₑ": {"along a": 0.28, "along c": 0.8, "along b": 2.3}, "hole_density_of_states_mass_mₑ": 0.75, "effective_density_of_valence_states_at_300_K_per_cm3": 1.6e+19, "valence_top_at": "Γ", "distance_to_the_next_valence_band_eV": 0.08}, "ground_state": {"method": "r²SCAN", "program": "dft", "energy_above_hull_meV_per_atom": 0, "magnetic_order": "none"}, "run_times": {"this_property": ["r²SCAN single point with band energies, 6 runs (14 atoms, 72 k-points): from 9 s (bands at 38 k-points) to 23 s (bands at 320 k-points) on 16 vCPUs (AMD EPYC), summing to 1.7 min.", "BoltzTraP2, band interpolation and Boltzmann transport (14 atoms, 6 bands, 571 irreducible k-points): 19 s on 4 vCPUs (AMD EPYC).", "Together these used 29 vCPU-minutes."]}}